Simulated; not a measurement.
{"formula": "WMoS4", "space_group": "Cmm2", "property": "shifts of the vibrations at Γ with pressure", "method": {"name": "harmonic modes at Γ, from force constants by displacements in r²SCAN+rVV10, in cells with 2% less and more volume, with the shape and atoms relaxed", "program": "The DFT code, with our own scripts for the modes and their slopes", "known_error": "In our tests on 14 insulators without moments, half of 62 measured slopes, all under 10 cm⁻¹ per GPa, were met within 0.4, and nine in ten within 1.1."}, "notes": ["A Grüneisen parameter is −d ln ν/d ln V, and a slope is that times the frequency over the bulk modulus, both at zero pressure and 0 K.", "In our tests, two codes' Grüneisen parameters differed by up to 0.15 for lines above 170 cm⁻¹, and mostly by up to 0.4 for those from 90 to 150, and none under 90 was compared. For a line near 90 cm⁻¹ that pressure softens fast, they were −5.9 and −4.4.", "Polar modes are taken at their transverse frequencies.", "Wavevectors q are in the reciprocal axes of the conventional cell. After ≡ comes the shortest equivalent one.", "The values leave out spin–orbit coupling."], "caution": "Some of these results are doubtful; see the notes after them.", "structure": {"cell": {"a": 3.179, "b": 12.644, "c": 5.488}, "sites": [["W", "2a", 0, 0, 0], ["Mo", "2b", 0, 0.5, 0.4978], ["S", "4e", 0, 0.1233, 0.3318], ["S", "4e", 0, 0.3769, 0.833]], "relaxed_in": "r²SCAN+rVV10", "starting_structure": "a calculated one from the Open Quantum Materials Database"}, "values": {"highest_mode_slope_cm-1_per_GPa": 1.8, "highest_mode_gruneisen_parameter": 0.14, "least_gruneisen_parameter_of_modes_from_50_cm-1": -0.1, "modes": [{"frequency_cm-1": 146, "symmetry": "B1", "allowed_in": "Raman and infrared", "gruneisen_parameter": 0.1, "slope_cm-1_per_GPa": 0.5, "kinetic_energy_and_motion": "Mo 35%, S 34%, W 31%"}, {"frequency_cm-1": 158, "symmetry": "B2", "allowed_in": "Raman and infrared", "gruneisen_parameter": -0.1, "slope_cm-1_per_GPa": -0.6, "kinetic_energy_and_motion": "Mo 39%, W 33%, S 28%"}, {"frequency_cm-1": 207, "symmetry": "A1", "allowed_in": "Raman and infrared", "gruneisen_parameter": 0.27, "slope_cm-1_per_GPa": 1.5, "kinetic_energy_and_motion": "Mo 42%, W 40%, S 18%"}, {"frequency_cm-1": 289, "symmetry": "B2", "allowed_in": "Raman and infrared", "gruneisen_parameter": 0.13, "slope_cm-1_per_GPa": 1.0, "kinetic_energy_and_motion": "S 100%"}, {"frequency_cm-1": 294, "symmetry": "A2", "allowed_in": "Raman", "gruneisen_parameter": 0.41, "slope_cm-1_per_GPa": 3.3, "kinetic_energy_and_motion": "S 100%"}, {"frequency_cm-1": 321, "symmetry": "A2", "allowed_in": "Raman", "gruneisen_parameter": 0.4, "slope_cm-1_per_GPa": 3.5, "kinetic_energy_and_motion": "S 100%"}, {"frequency_cm-1": 336, "symmetry": "B2", "allowed_in": "Raman and infrared", "gruneisen_parameter": 0.15, "slope_cm-1_per_GPa": 1.4, "kinetic_energy_and_motion": "S 98%; stretches W–S"}, {"frequency_cm-1": 344, "symmetry": "B1", "allowed_in": "Raman and infrared", "gruneisen_parameter": 0.22, "slope_cm-1_per_GPa": 2.1, "kinetic_energy_and_motion": "S 75%, W 23%; stretches W–S"}, {"frequency_cm-1": 369, "symmetry": "A1", "allowed_in": "Raman and infrared", "gruneisen_parameter": 0.28, "slope_cm-1_per_GPa": 2.8, "kinetic_energy_and_motion": "S 97%; stretches Mo–S"}, {"frequency_cm-1": 373, "symmetry": "A1", "allowed_in": "Raman and infrared", "gruneisen_parameter": 0.21, "slope_cm-1_per_GPa": 2.2, "kinetic_energy_and_motion": "S 70%, Mo 18%; stretches W–S"}, {"frequency_cm-1": 377, "symmetry": "B2", "allowed_in": "Raman and infrared", "gruneisen_parameter": 0.26, "slope_cm-1_per_GPa": 2.7, "kinetic_energy_and_motion": "S 79%; stretches W–S"}, {"frequency_cm-1": 380, "symmetry": "B1", "allowed_in": "Raman and infrared", "gruneisen_parameter": 0.17, "slope_cm-1_per_GPa": 1.8, "kinetic_energy_and_motion": "S 59%, Mo 39%; stretches Mo–S"}, {"frequency_cm-1": 413, "symmetry": "A1", "allowed_in": "Raman and infrared", "gruneisen_parameter": 0.41, "slope_cm-1_per_GPa": 4.6, "kinetic_energy_and_motion": "S 84%; stretches Mo–S"}, {"frequency_cm-1": 422, "symmetry": "A1", "allowed_in": "Raman and infrared", "gruneisen_parameter": 0.37, "slope_cm-1_per_GPa": 4.3, "kinetic_energy_and_motion": "S 99%; stretches W–S"}, {"frequency_cm-1": 458, "symmetry": "B2", "allowed_in": "Raman and infrared", "gruneisen_parameter": 0.14, "slope_cm-1_per_GPa": 1.8, "kinetic_energy_and_motion": "S 64%, Mo 29%; stretches Mo–S"}], "bulk_modulus_GPa": 37, "percent_change_of_axes_for_1_percent_of_volume": {"a": 0.07, "b": 0.83, "c": 0.11}}, "ground_state": {"method": "r²SCAN+rVV10", "program": "dft", "energy_above_hull_meV_per_atom": 3, "magnetic_order": "none"}, "notes_on_the_results": {"notes": ["Its harmonic spectrum, by frozen waves, has a mode of 19i cm⁻¹ at the zone-boundary point q = (1, 0, 0) ≡ (0, 1, 0), so the crystal may distort at 0 K, and all of this is for the undistorted structure.", "The remaining notes are on the crystal's structure and ground state.", "At its size, the gap in r²SCAN+rVV10 is typically 20 to 40% too narrow, by our tests, and can be under half the real one."]}, "run_times": {"this_property": ["r²SCAN+rVV10 relaxation in a fixed cell, 6 runs (6 atoms, 360 k-points): from 5 s (1 step) to 11 s (5 steps) on 16 vCPUs (AMD EPYC), summing to 48 s.", "r²SCAN+rVV10 finite-difference Γ-point phonons with their ground state, 3 runs (6 atoms, 160 k-points): 33 to 35 s each on 16 vCPUs (AMD EPYC), summing to 1.7 min.", "Together these used 40 vCPU-minutes."]}}